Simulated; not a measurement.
{"formula": "Ba2Mg4AgSn3", "space_group": "P-4m2", "property": "Bader charges", "method": {"name": "r²SCAN, with Bader's analysis of the density", "program": "our DFT code", "known_error": "In our tests on over 100 crystals, our DFT code's and VASP's mean charges of an element differed by 0.01 e in the median, and by about 0.3 e at most, in perchlorates, where our DFT code's match a calculation with all the electrons."}, "notes": ["Sites are numbered by element in the order of the structure's list, and are given only where an element's atoms differ by 0.05 e or more.", "A Bader charge is not an oxidation state: in a salt it's usually smaller, and in an alloy it also counts how the atoms share the space.", "Our own script averages the atoms' charges, and gives any maximum of the density on a bond between two like atoms of a non-metal or metalloid to those atoms.", "Electrons between the atoms, as in an electride, count as an atom's unless the density has a maximum there.", "The values leave out spin–orbit coupling."], "structure": {"cell": {"a": 4.929, "c": 11.8}, "sites": [["Ba", "2g", 0, 0.5, 0.2549], ["Mg", "1a", 0, 0, 0], ["Mg", "1b", 0.5, 0.5, 0], ["Mg", "2g", 0, 0.5, 0.6198], ["Ag", "1c", 0.5, 0.5, 0.5], ["Sn", "1d", 0, 0, 0.5], ["Sn", "2g", 0, 0.5, 0.8609]], "relaxed_in": "r²SCAN", "starting_structure": "a calculated one from the Alexandria database"}, "values": {"mean_charges_e": {"Ba": 1.24, "Mg": 1.43, "Ag": -1.12, "Sn": -2.36}, "charges_of_unlike_sites_e": {"Sn1": -1.82, "Sn2": -2.62}, "mean_basin_volumes_Å3": {"Ba": 30.1, "Mg": 8.6, "Ag": 34.3, "Sn": 52.6}}, "ground_state": {"method": "r²SCAN", "program": "our DFT code", "energy_above_hull_meV_per_atom": 52, "magnetic_order": "none"}, "run_times": {"this_property": ["Our DFT code, r²SCAN single point with Bader charges (10 atoms, 294 k-points): 30 s on 4 vCPUs (AMD EPYC)."]}}